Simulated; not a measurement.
{"formula": "La4Ag2Au3", "space_group": "C2/m", "property": "relaxed structure and formation energy", "method": {"name": "r²SCAN", "program": "our DFT code", "known_error": "On alloys and other crystals with few anions or none in our tests, it missed measured formation enthalpies by 0.05 eV per atom and volumes by 1.5% on average. Its competing phases and elements may have used any of our builds. Put on one zero, their energies agreed within 0.13 meV per atom in nine of ten, but about one magnetic run in fifty ended in another state."}, "notes": ["A learned potential took the relaxation's first steps, and DFT finished it. No distortion of lower symmetry was looked for, except any that an order of spins or orbitals brings, so the crystal may be unstable against one.", "The values with spin–orbit coupling rest on a further run, with no atom moved. All the others leave it out. In our tests on six compounds, our DFT code and VASP differed by 0.01 eV per atom on average in the coupling's effect on the formation energy.", "The hull is built from a list of measured and predicted phases of these elements, in the same method. Most of those were relaxed by a learned potential and then loosely by DFT, which in a few left the potential's cell as it was.", "In our tests the cohesive energies of 22 transition metals missed by 0.4 eV per atom on average, and a compound carries its elements' errors in proportion.", "The states at the Fermi level are averaged over about 0.1 eV.", "A label such as La1 counts that element's sites, in the structure's order.", "The formation energy is relative to double hcp La, fcc Ag and fcc Au.", "Our list of phases has no other structure of this formula, so none was compared."], "structure": {"cell": {"a": 10.715, "b": 4.933, "c": 9.051, "beta": 98.46}, "sites": [["La", "4i", 0.0822, 0, 0.3443], ["La", "4i", 0.3448, 0, 0.0785], ["Ag", "4i", 0.232, 0, 0.7066], ["Au", "2a", 0, 0, 0], ["Au", "4i", 0.3781, 0, 0.4198]], "relaxed_in": "r²SCAN", "before_relaxation": {"source": "a calculated one from the Alexandria database", "space_group": "C2/m", "cell": {"a": 10.73, "b": 4.964, "c": 9.086, "beta": 98.1}, "sites": [["La", "4i", 0.0821, 0, 0.3457], ["La", "4i", 0.3472, 0, 0.0803], ["Ag", "4i", 0.2337, 0, 0.7108], ["Au", "2a", 0, 0, 0], ["Au", "4i", 0.3777, 0, 0.4199]]}}, "values": {"formation_energy_eV_per_atom": -0.602, "energy_above_hull_meV_per_atom": 98, "cohesive_energy_eV_per_atom": 4.13, "band_gap_eV": 0.0, "states_at_fermi_level_per_eV_per_atom": 0.83, "unenhanced_sommerfeld_coefficient_mJ_per_K2_per_mol_of_atoms": 1.96, "density_g_per_cm3": 9.56, "volume_Å3_per_atom": 26.29, "magnetic_order": "none", "formation_energy_with_spin_orbit_eV_per_atom": -0.619, "band_gap_with_spin_orbit_eV": 0.0, "states_at_fermi_level_with_spin_orbit_per_eV_per_atom": 0.8, "dimensions_of_bonding": 3, "is_polar": false, "nearest_neighbours_Å": {"Au–Au": 2.8, "Ag–Au": 2.9, "La–Au": 3.06}, "neighbours": {"La1": "6 Au at 3.11 to 3.43 Å, 4 Ag (2 at 3.24, 1 at 3.33 and 1 at 3.43 Å) and 4 La (1 at 3.54, 1 at 3.96 and 2 at 4.07 Å)", "La2": "4 Au (1 at 3.06, 2 at 3.11 and 1 at 3.66 Å), 3 Ag (2 at 3.32 and 1 at 3.41 Å) and 6 La (2 at 3.37 and 4 at 3.80 to 4.07 Å)", "Ag": "3 Au (2 at 2.90 and 1 at 3.22 Å) and 7 La at 3.24 to 3.43 Å", "Au1": "8 La (6 at 3.11 and 2 at 3.66 Å)", "Au2": "1 Au at 2.80 Å, 3 Ag (2 at 2.90 and 1 at 3.22 Å) and 6 La at 3.06 to 3.43 Å"}, "lowest_mixture_of_other_formulas": [{"formula": "LaAu", "space_group": "Cmcm", "share_of_atoms": 0.667, "formation_energy_eV_per_atom": -0.9, "structure_is_from": "the Materials Project"}, {"formula": "LaAg2", "space_group": "Imma", "share_of_atoms": 0.333, "formation_energy_eV_per_atom": -0.3, "structure_is_from": "the Materials Project"}], "energy_above_that_mixture_meV_per_atom": 98}, "notes_on_the_results": {"notes": ["No lower state came from starting with parallel or opposed spins."]}, "run_times": {"relaxation_and_ground_state": ["The learned potential PET-MAD, first guess at the structure, which DFT may not use (9 atoms): 11 s on 4 vCPUs (AMD EPYC).", "Our DFT code, r²SCAN single point, 2 runs (9 atoms): 18 s (144 k-points, light settings) and 24 s (50 k-points, spin-polarised) on 4 vCPUs (Intel Xeon).", "Our DFT code, r²SCAN single point, 9 runs: from 7 s to 21 s (both of those: 9 atoms, 144 k-points, spin-polarised, light settings) on 16 vCPUs, summing to 1.8 min.", "Our DFT code, r²SCAN relaxation (9 atoms, 180 k-points, 7 steps): 14 s on 16 vCPUs (AMD EPYC).", "Our DFT code, r²SCAN single point with band energies (9 atoms, 200 k-points, bands at 264 k-points): 18 s on 16 vCPUs (AMD EPYC).", "Our DFT code, r²SCAN single point with density of states (9 atoms, 100 k-points, 800-point k-mesh for the density of states): 16 s on 16 vCPUs (AMD EPYC).", "Our DFT code, r²SCAN+SOC single point with density of states (9 atoms, 100 k-points, 800-point k-mesh for the density of states): 43 s on 16 vCPUs (AMD EPYC).", "Together these used 56 vCPU-minutes."]}}